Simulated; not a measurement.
{"formula": "AcNiZn2", "space_group": "Cmcm", "property": "Bader charges", "method": {"name": "r²SCAN, with Bader's analysis of the density", "program": "our DFT code", "known_error": "In our tests on over 100 crystals, our DFT code's and VASP's mean charges of an element differed by 0.01 e in the median, and by about 0.3 e at most, in perchlorates, where our DFT code's match a calculation with all the electrons."}, "notes": ["A Bader charge is not an oxidation state: in a salt it's usually smaller, and in an alloy it also counts how the atoms share the space.", "Our own script averages the atoms' charges, and gives any maximum of the density on a bond between two like atoms of a non-metal or metalloid to those atoms.", "Electrons between the atoms, as in an electride, count as an atom's unless the density has a maximum there.", "The values leave out spin–orbit coupling."], "values": {"mean_charges_e": {"Ac": 1.43, "Ni": -0.74, "Zn": -0.35}, "mean_basin_volumes_Å3": {"Ac": 26.4, "Ni": 16.5, "Zn": 18.5}}, "structure": {"cell": {"a": 4.076, "b": 10.491, "c": 7.467}, "sites": [["Ac", "4c", 0, 0.0495, 0.25], ["Ni", "4c", 0, 0.7779, 0.25], ["Zn", "8f", 0, 0.3236, 0.0588]], "relaxed_in": "r²SCAN", "starting_structure": "a calculated one from the Open Quantum Materials Database"}, "ground_state": {"method": "r²SCAN", "program": "our DFT code", "energy_above_hull_meV_per_atom": 0, "magnetic_order": "none"}, "run_times": {"this_property": ["Our DFT code, r²SCAN single point with Bader charges (8 atoms, 540 k-points): 59 s on 4 vCPUs (Intel Xeon)."]}}